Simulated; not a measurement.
{"material": "amorphous Zn₀.₆Sc₀.₄O₁.₀₃N₀.₁₁ on GaN", "family": "amorphous insulators on GaN and silicon carbide", "design": {"channel": "GaN", "host": "Zn", "guest": "Sc", "share": 0.4, "nitrogen": 0.1}, "what": "one cell of amorphous Zn₀.₆Sc₀.₄O₁.₀₃N₀.₁₁", "formula": "Sc23Zn35N7O59", "method": "Quenched from the melt with the learned potential PET-MAD, which also gave the vibrations, and relaxed with its cell in r²SCAN (our DFT code). The gap with vibrations is from one snapshot, so its difference from the gap at rest is noisy. A gap is at Γ. It passes over one filled level for every 20 anions, and up to as many empty ones that are spread over fewer than ten atoms. The optical permittivity is from r²SCAN in VASP.", "check_against_measurements": {"summary": "Barriers for holes were compared with 18 photoemission values from three groups, mostly of simple oxides on GaN. A change of insulator within one group's values was 0.63 eV off, against 1.03 eV for predicting no change, but among the metal oxides alone it was hardly better than predicting no change. Barriers for electrons failed the same check (1.6 eV off, no better than no change), and oxynitrides, the interface's own dipole and the other properties are unchecked.", "properties": {"barrier for holes": {"bar": "missed, with an error in a change of 0.63 eV, where 0.5 was allowed and predicting no change gives 1.03", "least_change_taken_as_resolved": "0.65 eV"}}, "failed": {"barrier for electrons": "an error in a change of 1.63 eV, against a bar of 0.50 and 1.60 for predicting no change"}}, "known_limit": "Against 12 measured cases on GaN and SiC, ten of this method's conduction edges were within about 0.8 eV, as often high as low. MgO's was about 3 eV too low, and that of an oxide of Al and Ti 1.5 eV too high. So a change in the barrier for electrons between insulators was no better than predicting none.", "caveats": ["By our own rule, a cell is partly crystallised if its cations' strongest Bragg peak is over half a perfect crystal's. Glassy ones have 0.15 to 0.4 of it, and some lie between.", "The hybrid's gaps of these glasses can miss those of real films by about 2 eV either way. Silica's is 9.9 eV against a measured 8.9 (Afanas'ev and Stesmans, 2000), and MgO's barriers on GaN are 2.3 eV for holes and 0.1 for electrons, against a measured 1.2 and 2.8 (Supardan and colleagues, 2019)."], "quench_ps": 15.3, "partly_crystallised": false, "density_g_cm3": 4.724, "optical_permittivity_zz": 4.417, "gap_ev": {"r2scan": 2.318, "hse06": 3.295, "dielectric_dependent_pbe0": 3.827, "dielectric_dependent_pbe0_with_vibrations": 3.785}, "cations": {"Sc": {"anions_around": 5.609, "median_bond_angstrom": 2.112}, "Zn": {"anions_around": 3.886, "median_bond_angstrom": 1.992}}, "largest_force_left_ev_angstrom": 0.034, "structure_from_learned_potential": {"lattice_angstrom": [[11.513, 0.0, 0.0], [0.0, 11.513, 0.0], [0.0, 0.0, 11.513]], "sites_fractional": [["Zn", 0.7514, 0.0063, 0.9137], ["O", 0.4707, 0.899, 0.4081], ["N", 0.9426, 0.0049, 0.2483], ["O", 0.9282, 0.7799, 0.4209], ["O", 0.8284, 0.2256, 0.6582], ["O", 0.6398, 0.6212, 0.4137], ["O", 0.4536, 0.7547, 0.9667], ["Zn", 0.4079, 0.3241, 0.9253], ["O", 0.8722, 0.5717, 0.153], ["Zn", 0.0366, 0.1587, 0.9271], ["O", 0.8751, 0.3017, 0.1243], ["N", 0.7254, 0.9667, 0.4784], ["O", 0.4997, 0.3891, 0.5426], ["O", 0.9561, 0.793, 0.0933], ["Sc", 0.5581, 0.0198, 0.5027], ["O", 0.7846, 0.4117, 0.9262], ["Zn", 0.3192, 0.919, 0.312], ["Sc", 0.588, 0.8098, 0.0726], ["Zn", 0.1468, 0.7763, 0.6803], ["Zn", 0.0556, 0.1159, 0.6408], ["O", 0.9271, 0.0225, 0.9305], ["Zn", 0.4836, 0.5857, 0.0279], ["Zn", 0.1688, 0.2956, 0.0824], ["Sc", 0.0186, 0.9609, 0.064], ["Zn", 0.4843, 0.0628, 0.0041], ["Zn", 0.2655, 0.0896, 0.0791], ["Sc", 0.2925, 0.8251, 0.0024], ["Zn", 0.0536, 0.6486, 0.13], ["O", 0.6463, 0.4626, 0.7018], ["Sc", 0.4443, 0.3452, 0.1576], ["Sc", 0.0603, 0.4958, 0.5607], ["Sc", 0.316, 0.656, 0.21], ["Zn", 0.3685, 0.189, 0.6958], ["O", 0.9661, 0.5915, 0.9466], ["Zn", 0.287, 0.6059, 0.5153], ["Zn", 0.7737, 0.0614, 0.6181], ["Sc", 0.6528, 0.5101, 0.8769], ["O", 0.8962, 0.5449, 0.5989], ["O", 0.4835, 0.2819, 0.7857], ["O", 0.7975, 0.9524, 0.7444], ["Zn", 0.5048, 0.749, 0.3553], ["O", 0.4753, 0.5452, 0.8524], ["Sc", 0.4472, 0.4453, 0.6978], ["N", 0.1006, 0.1383, 0.0863], ["Zn", 0.1081, 0.7612, 0.3986], ["O", 0.5489, 0.8053, 0.7285], ["Sc", 0.7176, 0.796, 0.7615], ["N", 0.186, 0.9137, 0.4166], ["O", 0.7301, 0.8366, 0.9586], ["O", 0.4906, 0.3719, 0.3204], ["Zn", 0.2681, 0.1823, 0.3099], ["Sc", 0.7499, 0.7949, 0.4349], ["O", 0.0887, 0.5059, 0.7333], ["Sc", 0.9403, 0.4321, 0.0205], ["Sc", 0.7023, 0.3019, 0.0569], ["O", 0.5754, 0.0202, 0.8706], ["O", 0.9927, 0.3197, 0.8852], ["O", 0.7661, 0.6392, 0.8306], ["Zn", 0.8751, 0.4274, 0.2578], ["Zn", 0.4393, 0.2662, 0.4485], ["O", 0.9887, 0.4095, 0.3806], ["O", 0.3954, 0.2086, 0.0483], ["Sc", 0.9029, 0.2776, 0.494], ["Zn", 0.886, 0.8443, 0.2399], ["O", 0.3845, 0.6002, 0.6471], ["O", 0.5587, 0.9679, 0.1234], ["O", 0.602, 0.2236, 0.1745], ["Zn", 0.9606, 0.9176, 0.7896], ["Zn", 0.4984, 0.5104, 0.4145], ["Sc", 0.6874, 0.6038, 0.2208], ["Zn", 0.4786, 0.9537, 0.7556], ["O", 0.3105, 0.8234, 0.1747], ["O", 0.6623, 0.6216, 0.0398], ["O", 0.7351, 0.7756, 0.2509], ["O", 0.3325, 0.9976, 0.9507], ["Zn", 0.6564, 0.3038, 0.6125], ["O", 0.5531, 0.1505, 0.3925], ["O", 0.7064, 0.4298, 0.2325], ["Sc", 0.2252, 0.9887, 0.8059], ["O", 0.5205, 0.6869, 0.1981], ["Zn", 0.8206, 0.044, 0.3674], ["O", 0.1299, 0.9, 0.9454], ["O", 0.3473, 0.0657, 0.2306], ["Zn", 0.8386, 0.2759, 0.8193], ["Zn", 0.0526, 0.0039, 0.3812], ["O", 0.0988, 0.9513, 0.683], ["O", 0.0562, 0.3168, 0.6011], ["Zn", 0.9453, 0.166, 0.189], ["O", 0.2561, 0.3256, 0.2333], ["Zn", 0.2278, 0.5162, 0.9981], ["O", 0.0855, 0.4432, 0.1217], ["O", 0.5529, 0.3962, 0.0132], ["Sc", 0.6635, 0.2928, 0.3321], ["N", 0.3581, 0.0271, 0.6713], ["O", 0.1297, 0.6718, 0.5463], ["Zn", 0.5225, 0.0799, 0.2381], ["Zn", 0.091, 0.7266, 0.9018], ["O", 0.8224, 0.2123, 0.3465], ["N", 0.1952, 0.671, 0.0245], ["O", 0.2944, 0.181, 0.4727], ["O", 0.1397, 0.1547, 0.7861], ["O", 0.3655, 0.5076, 0.1204], ["O", 0.2933, 0.3412, 0.6844], ["O", 0.7415, 0.3798, 0.483], ["Sc", 0.7238, 0.5422, 0.5627], ["Sc", 0.14, 0.4507, 0.2957], ["O", 0.1456, 0.6316, 0.2807], ["Zn", 0.9331, 0.7336, 0.5874], ["Sc", 0.4212, 0.703, 0.784], ["O", 0.2407, 0.3675, 0.9319], ["Sc", 0.1386, 0.3451, 0.7787], ["O", 0.9809, 0.1119, 0.495], ["N", 0.9872, 0.7494, 0.7563], ["Zn", 0.2656, 0.9787, 0.5437], ["O", 0.277, 0.804, 0.7895], ["O", 0.3806, 0.6303, 0.3783], ["Zn", 0.2141, 0.3103, 0.5352], ["Zn", 0.6072, 0.1714, 0.8044], ["Sc", 0.932, 0.5808, 0.7772], ["O", 0.7313, 0.1848, 0.9211], ["O", 0.7543, 0.7258, 0.5979], ["Sc", 0.8267, 0.6899, 0.007], ["O", 0.2083, 0.46, 0.4595], ["O", 0.6078, 0.1391, 0.6344]]}, "structure_after_r2scan": {"lattice_angstrom": [[11.586, 0.026, -0.156], [0.026, 11.512, -0.179], [-0.156, -0.179, 11.507]], "sites_fractional": [["Zn", 0.7484, 0.0073, 0.9155], ["O", 0.4757, 0.8975, 0.4099], ["N", 0.9451, 0.0077, 0.245], ["O", 0.9311, 0.7766, 0.4344], ["O", 0.8323, 0.2241, 0.6572], ["O", 0.6423, 0.6188, 0.4099], ["O", 0.4514, 0.75, 0.9679], ["Zn", 0.4059, 0.3242, 0.9237], ["O", 0.8735, 0.572, 0.1541], ["Zn", 0.0339, 0.1603, 0.9282], ["O", 0.8764, 0.3032, 0.1231], ["N", 0.7343, 0.9687, 0.4772], ["O", 0.5003, 0.3897, 0.5408], ["O", 0.9551, 0.7955, 0.0896], ["Sc", 0.5681, 0.0232, 0.4937], ["O", 0.781, 0.4118, 0.9285], ["Zn", 0.3254, 0.9217, 0.3126], ["Sc", 0.587, 0.8061, 0.0733], ["Zn", 0.1423, 0.7725, 0.6888], ["Zn", 0.0538, 0.1069, 0.6398], ["O", 0.9253, 0.0236, 0.9323], ["Zn", 0.4829, 0.58, 0.03], ["Zn", 0.1691, 0.2971, 0.0812], ["Sc", 0.0206, 0.9643, 0.064], ["Zn", 0.4839, 0.0617, 0.9998], ["Zn", 0.2667, 0.0918, 0.0785], ["Sc", 0.2925, 0.8238, 0.0025], ["Zn", 0.05, 0.6504, 0.1342], ["O", 0.6491, 0.4633, 0.6995], ["Sc", 0.4423, 0.3468, 0.1563], ["Sc", 0.0619, 0.4993, 0.5609], ["Sc", 0.3105, 0.6577, 0.2084], ["Zn", 0.3674, 0.1886, 0.694], ["O", 0.9639, 0.5891, 0.9487], ["Zn", 0.288, 0.6083, 0.5112], ["Zn", 0.7744, 0.0622, 0.623], ["Sc", 0.6529, 0.5118, 0.8747], ["O", 0.896, 0.5437, 0.5981], ["O", 0.484, 0.2833, 0.7856], ["O", 0.7913, 0.9507, 0.7459], ["Zn", 0.5076, 0.7451, 0.3563], ["O", 0.4761, 0.5427, 0.851], ["Sc", 0.4441, 0.4428, 0.6959], ["N", 0.1023, 0.1404, 0.0888], ["Zn", 0.1047, 0.7616, 0.4062], ["O", 0.5448, 0.7999, 0.7319], ["Sc", 0.7131, 0.7952, 0.7638], ["N", 0.1913, 0.9109, 0.4131], ["O", 0.7281, 0.8378, 0.9601], ["O", 0.4967, 0.3715, 0.3184], ["Zn", 0.264, 0.1833, 0.3065], ["Sc", 0.7584, 0.7951, 0.4352], ["O", 0.0871, 0.5053, 0.736], ["Sc", 0.9395, 0.4318, 0.022], ["Sc", 0.7007, 0.3059, 0.0572], ["O", 0.573, 0.0212, 0.8664], ["O", 0.9906, 0.3201, 0.8836], ["O", 0.7662, 0.639, 0.8302], ["Zn", 0.8763, 0.4305, 0.2582], ["Zn", 0.4417, 0.2669, 0.4407], ["O", 0.99, 0.412, 0.381], ["O", 0.3953, 0.2085, 0.0453], ["Sc", 0.9063, 0.2794, 0.4953], ["Zn", 0.872, 0.8586, 0.2238], ["O", 0.3827, 0.5969, 0.6466], ["O", 0.5582, 0.9671, 0.1195], ["O", 0.6046, 0.2227, 0.1693], ["Zn", 0.9547, 0.9159, 0.7925], ["Zn", 0.4978, 0.5105, 0.4148], ["Sc", 0.6889, 0.6028, 0.2188], ["Zn", 0.4743, 0.9491, 0.7503], ["O", 0.3187, 0.823, 0.1753], ["O", 0.664, 0.6233, 0.0379], ["O", 0.7379, 0.7752, 0.25], ["O", 0.3313, 0.9948, 0.9533], ["Zn", 0.6567, 0.3052, 0.6104], ["O", 0.5599, 0.1527, 0.3871], ["O", 0.7088, 0.4281, 0.229], ["Sc", 0.2211, 0.9882, 0.8088], ["O", 0.5243, 0.6837, 0.1965], ["Zn", 0.8332, 0.047, 0.3753], ["O", 0.1304, 0.9002, 0.9487], ["O", 0.3498, 0.067, 0.231], ["Zn", 0.8357, 0.2743, 0.8207], ["Zn", 0.0604, 0.0022, 0.3738], ["O", 0.0886, 0.9461, 0.6887], ["O", 0.058, 0.3194, 0.5975], ["Zn", 0.9426, 0.1692, 0.1924], ["O", 0.2575, 0.3275, 0.2344], ["Zn", 0.2236, 0.5161, 0.0008], ["O", 0.0877, 0.4454, 0.1203], ["O", 0.5497, 0.3994, 0.0171], ["Sc", 0.6679, 0.2933, 0.3288], ["N", 0.3488, 0.0266, 0.6784], ["O", 0.1335, 0.6712, 0.5503], ["Zn", 0.5234, 0.0837, 0.2315], ["Zn", 0.0842, 0.7264, 0.9106], ["O", 0.8283, 0.2136, 0.3424], ["N", 0.1925, 0.6726, 0.0309], ["O", 0.3004, 0.1837, 0.4692], ["O", 0.1341, 0.1539, 0.7866], ["O", 0.3634, 0.5076, 0.1209], ["O", 0.2909, 0.3396, 0.6862], ["O", 0.7424, 0.3768, 0.4836], ["Sc", 0.7238, 0.5428, 0.5618], ["Sc", 0.1399, 0.4523, 0.2975], ["O", 0.1453, 0.6327, 0.284], ["Zn", 0.9293, 0.7355, 0.5968], ["Sc", 0.4185, 0.7004, 0.7861], ["O", 0.2393, 0.3662, 0.9322], ["Sc", 0.1362, 0.3433, 0.778], ["O", 0.9865, 0.1125, 0.4894], ["N", 0.9854, 0.7468, 0.763], ["Zn", 0.269, 0.9756, 0.5431], ["O", 0.2762, 0.8039, 0.7931], ["O", 0.3822, 0.6302, 0.3777], ["Zn", 0.2132, 0.3087, 0.5333], ["Zn", 0.6052, 0.1704, 0.8025], ["Sc", 0.9313, 0.5777, 0.7778], ["O", 0.731, 0.1852, 0.9193], ["O", 0.7515, 0.7267, 0.5987], ["Sc", 0.8252, 0.6898, 0.0056], ["O", 0.2091, 0.4591, 0.4615], ["O", 0.6083, 0.1416, 0.6315]]}, "run_times": ["r²SCAN and HSE06 on the channel's crystal in our DFT code (4 atoms): 11 s on 16 vCPUs (Intel Xeon).", "melt, quench and vibrations of the glass with PET-MAD, 6 runs (124 atoms): 908 to 1,030 s each on 4 vCPUs (Intel Xeon).", "r²SCAN relaxation of the glass in our DFT code, 6 runs (124 atoms): 237 to 978 s each on 16 vCPUs (Intel Xeon).", "levels of the glass in our DFT code, once with HSE06 and twice with dielectric-dependent PBE0, 6 runs (124 atoms): 455 to 862 s each on 16 vCPUs (AMD EPYC, Intel Xeon).", "melt and quench of the insulator on the channel with PET-MAD, 10 runs (305 atoms): 1,320 to 2,034 s each on 16 vCPUs (AMD EPYC).", "r²SCAN relaxation of the stack in our DFT code, 10 runs (395 atoms): 341 to 749 s each on 16 vCPUs (AMD EPYC, Intel Xeon)."]}